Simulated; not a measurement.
{"formula": "Sn4(C2O4)(PO4)2", "space_group": "P2_1/c", "property": "core-level shift in X-ray photoemission", "of": {"line": "P 2p", "reference": "CoP, in space group 62"}, "method": {"name": "r²SCAN without spin–orbit coupling, with a core electron taken out of one atom in a supercell of 160 atoms, and the valence electrons relaxed (ΔSCF). Our own script subtracts the reference crystal's result", "program": "VASP 6.6.1, with our DFT code and pydefect 0.10.1 for a charged supercell's images", "known_error": "In our tests on 16 lines of oxides with a gap, 11 shifts were 0.4 to 1.5 eV above the measured ones, by 1.1 on average, and the others, which were Ti's and those of the narrow-gap Bi₂O₂Se, were up to 0.8 below them."}, "notes": ["The hole leaves the supercell charged. The screening part includes a correction of +0.34 eV for its periodic images, with the electrons' permittivity of 3.2 to 3.8 that our DFT code gives in r²SCAN.", "Where P is bonded to oxygen or fluorine, as here, its line is less sure than usual. In our tests on oxides, a second code's shifts differed from VASP's by 0.3 to 0.5 eV.", "Counted from the valence band's top, as the known error's measurements of such crystals are too, a shift tells as much of that top as of the atom's charge. Counted from the Fermi level, as most spectra are, the line would lie higher by up to that top's real distance from the conduction band. The top is r²SCAN's, whose error differs between kinds of state, so a small shift between two crystals with unlike tops may be the functional's.", "A positive shift is a higher binding energy than the reference's. The initial-state part is from the level's depth in the ground state, and the screening part is positive where the hole is screened less well than in the reference. Satellites, vibrations and surfaces are left out.", "The level's depth is from the crystal's own cell, and the screening part from two runs of the supercell with the same settings, with the hole and without. There the hole's atom is a species of its own, and the others may have softer PAW files.", "The reference was calculated at its measured structure.", "The remaining notes are on the crystal's structure and ground state.", "The gap in r²SCAN is typically 20 to 30% too narrow, by our tests."], "structure": {"cell": {"a": 4.753, "b": 5.899, "c": 22.227, "beta": 96.16}, "sites": [["Sn", "4e", 0.2309, 0.128, 0.0682], ["Sn", "4e", 0.2512, 0.6589, 0.183], ["C", "4e", 0.4382, 0.5858, 0.0213], ["P", "4e", 0.2242, 0.7322, 0.8268], ["O", "4e", 0.0904, 0.1841, 0.6627], ["O", "4e", 0.2415, 0.5928, 0.2764], ["O", "4e", 0.2663, 0.5121, 0.0558], ["O", "4e", 0.348, 0.5018, 0.8109], ["O", "4e", 0.3648, 0.6692, 0.3867], ["O", "4e", 0.4828, 0.2132, 0.982]], "relaxed_in": "r²SCAN", "starting_structure": "a calculated one from the Materials Project"}, "values": {"binding_energy_from_the_valence_band_top_eV": 131.93, "binding_energy_shift_eV": 2.43, "initial_state_part_eV": 0.0, "screening_part_eV": 2.43, "counted_from": "the valence band's top", "reference_counted_from": "the Fermi level"}, "ground_state": {"method": "r²SCAN", "program": "our DFT code", "energy_above_hull_meV_per_atom": 112, "magnetic_order": "none"}, "run_times": {"this_property": ["Our DFT code, r²SCAN DFPT permittivity and Born charges with their ground state (40 atoms, 30 k-points, further k-points of its own for the field's response): 56 s on 16 vCPUs (AMD EPYC).", "pydefect, image-charge correction: 2 s on 4 vCPUs (AMD EPYC).", "Its runs, timed or not, include those on its reference."]}}